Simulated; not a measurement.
{"formula": "Sb3AsTe6", "space_group": "P2_1/m", "property": "orbital make-up of the electronic states", "method": {"name": "r²SCAN+rVV10, with Löwdin's projections of the states", "program": "our DFT code", "known_error": "In our tests on 61 crystals, our DFT code and VASP agreed within 0.05 eV on a centre and 1 point on a share nine times in ten, but another choice of orbitals often changes a share by 10 to 60% of itself, and typically moves a centre by 0.1 eV, or by 0.3 for an early metal's d and 0.7 for a metal's p."}, "notes": ["Our DFT code projects the states on free atoms' orbitals, made orthogonal by Löwdin's method, and our own script averages over energy, so counts and shares are approximate.", "A shell's centre is the mean energy of the middle 80% of its filled states, over all its element's atoms, and its marks are the means around their 10% and 90% points. Its count includes its share of the bonds, so a formally empty shell has one too.", "Energies are from the valence-band top, and states are counted down to −17 eV. A shell may have gaps between its marks, so its centre is a mean and needn't be a level. Weight in a distant band can pull a mark far out, and the centre too.", "The shares of the highest filled and the lowest empty state are means over any states that are degenerate with them. Those within 0.3 eV can differ, since a flatter band nearby can outweigh that state.", "The rest of the states lies in shells that aren't named, such as most elements' outer s, or in no orbital, as between the atoms.", "These states are calculated without spin–orbit coupling, which would split Sb 5p and Te 5p.", "The remaining notes are on the crystal's structure and ground state.", "Without spin–orbit coupling, a narrow gap in r²SCAN+rVV10 of a compound of Sb, Te, Hg or Tl can be too wide as well as too narrow."], "caution": "The crystal's structure or ground state is in some doubt; see the notes after the results.", "structure": {"cell": {"a": 13.157, "b": 4.196, "c": 13.163, "beta": 112.34}, "sites": [["Sb", "2e", 0.0626, 0.25, 0.3101], ["Sb", "2e", 0.4157, 0.25, 0.8566], ["Sb", "2e", 0.6474, 0.25, 0.5666], ["As", "2e", 0.8007, 0.25, 0.0378], ["Te", "2e", 0.0518, 0.25, 0.9119], ["Te", "2e", 0.249, 0.25, 0.2529], ["Te", "2e", 0.399, 0.25, 0.0683], ["Te", "2e", 0.4418, 0.25, 0.6136], ["Te", "2e", 0.768, 0.25, 0.2225], ["Te", "2e", 0.8678, 0.25, 0.5258]], "relaxed_in": "r²SCAN+rVV10", "starting_structure": "a calculated one from the Alexandria database"}, "values": {"filled_shells": {"Sb 5s": {"electrons_per_atom": 1.9, "centre_eV": -8.95, "lower_mark_eV": -12.5, "upper_mark_eV": -2.1}, "Sb 5p": {"electrons_per_atom": 2.8, "centre_eV": -3.89, "lower_mark_eV": -9.4, "upper_mark_eV": -1.8}, "As 4s": {"electrons_per_atom": 1.9, "centre_eV": -11.07, "lower_mark_eV": -13.7, "upper_mark_eV": -4.5}, "As 4p": {"electrons_per_atom": 3.1, "centre_eV": -4.0, "lower_mark_eV": -9.1, "upper_mark_eV": -1.7}, "Te 5s": {"electrons_per_atom": 1.9, "centre_eV": -11.12, "lower_mark_eV": -12.9, "upper_mark_eV": -6.9}, "Te 5p": {"electrons_per_atom": 4.2, "centre_eV": -2.66, "lower_mark_eV": -6.0, "upper_mark_eV": -0.8}}, "shares_within_0.3_eV_of_the_valence_band_top_percent": {"Te 5p": 76, "Sb 5s": 12, "Sb 5p": 6, "As 4p": 2, "Te 5s": 1, "the rest": 2}, "shares_within_0.3_eV_of_the_conduction_band_bottom_percent": {"Te 5p": 37, "As 4p": 25, "Sb 5p": 23, "Te 5s": 7, "Sb 5s": 3, "As 4s": 1, "the rest": 4}, "shares_of_the_highest_filled_state_percent": {"Te 5p": 79, "Sb 5s": 12, "Sb 5p": 5, "As 4p": 1, "the rest": 3}, "shares_of_the_lowest_empty_state_percent": {"As 4p": 29, "Te 5p": 27, "Sb 5p": 25, "Te 5s": 11, "Sb 5s": 4, "the rest": 4}}, "ground_state": {"method": "r²SCAN+rVV10", "program": "our DFT code", "energy_above_hull_meV_per_atom": 42, "magnetic_order": "none"}, "notes_on_the_results": {"notes": ["The remaining notes are on the crystal's structure and ground state.", "The ground state's band edges weren't searched for again with spin–orbit coupling, so its gap with that may be too wide."]}, "run_times": {"this_property": ["Our DFT code, r²SCAN+rVV10 single point with density of states (20 atoms, 63 k-points, 325-point k-mesh for the density of states): 1.7 min on 16 vCPUs (AMD EPYC)."]}}